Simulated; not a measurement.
{"formula": "Ge4SeS3", "space_group": "P-1", "property": "effective masses", "method": {"name": "r²SCAN+rVV10 without spin–orbit coupling or phonons, as the bare bands' conductivity masses, averaged over each edge's carriers at 300 K", "program": "The DFT code and BoltzTraP2 26.3.1", "known_error": "In our tests against HSE06 with spin–orbit coupling, r²SCAN's mean masses were 8% off for the electrons of 12 semiconductors and 13% off for the holes of nine, which were mostly too light."}, "notes": ["A carrier's mass is the harmonic mean over directions.", "The distance to the next band is the least at one k-point, among the states within 0.1 eV of the edge.", "The remaining notes are on the crystal's structure and ground state.", "The gap in r²SCAN+rVV10 is typically 20 to 30% too narrow, by our tests."], "structure": {"cell": {"a": 5.772, "b": 5.772, "c": 11.264, "alpha": 101.97, "beta": 101.65, "gamma": 101.43}, "sites": [["Ge", "2i", 0.114, 0.2517, 0.117], ["Ge", "2i", 0.2436, 0.624, 0.6295], ["Ge", "2i", 0.2426, 0.8628, 0.3712], ["Ge", "2i", 0.3783, 0.2492, 0.8776], ["Se", "2i", 0.2989, 0.2984, 0.3498], ["S", "2i", 0.194, 0.2135, 0.6569], ["S", "2i", 0.2077, 0.6945, 0.1495], ["S", "2i", 0.2967, 0.8087, 0.8512]], "relaxed_in": "r²SCAN+rVV10", "starting_structure": "an ordered model of a disordered alloy, made by putting other elements into a structure from the Materials Project or the Crystallography Open Database and relaxing it with the learned potential PET-OMat"}, "values": {"electron_mass_mₑ": 0.36, "electron_masses_by_direction_mₑ": {"normal to the ab plane": 0.17, "at 35° from b": 0.66, "at 37° from the normal to the bc plane": 0.91}, "electron_mass_within_layers_mₑ": 0.76, "electron_density_of_states_mass_mₑ": 0.91, "effective_density_of_conduction_states_at_300_K_per_cm3": 2.2e+19, "conduction_bottom_at": "Γ", "distance_to_the_next_conduction_band_eV": 0.0, "hole_mass_mₑ": 1.0, "hole_masses_by_direction_mₑ": {"at 5° from the normal to the ab plane": 0.58, "at 39° from b": 1.4, "at 42° from the normal to the bc plane": 1.8}, "hole_mass_within_layers_mₑ": 1.6, "hole_density_of_states_mass_mₑ": 1.2, "effective_density_of_valence_states_at_300_K_per_cm3": 3.5e+19, "valence_top_at": "Γ", "distance_to_the_next_valence_band_eV": 0.59}, "ground_state": {"method": "r²SCAN+rVV10", "program": "dft", "energy_above_hull_meV_per_atom": 27, "magnetic_order": "none"}, "run_times": {"this_property": ["r²SCAN+rVV10 single point with band energies, 5 runs (16 atoms, 32 k-points): from 15 s (bands at 91 k-points) to 31 s (bands at 320 k-points) on 16 vCPUs, summing to 1.7 min.", "BoltzTraP2, band interpolation and Boltzmann transport (16 atoms, 6 bands, 619 irreducible k-points): 14 s on 4 vCPUs (AMD EPYC).", "Together these used 28 vCPU-minutes."]}}